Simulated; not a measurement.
{"formula": "FeZn5", "space_group": "Cm", "property": "magnetocrystalline anisotropy and orbital moments", "method": {"name": "r²SCAN with spin–orbit coupling, in the projected form, by second variation, summed by tetrahedra", "program": "dft", "known_error": "On 20 ferromagnetic metals in our tests, given their measured structures and orders, it had the measured easy direction for 16 and the anisotropy constant within a factor of two for 10, but another order can reverse its sign. r²SCAN has no unique form for spins that can tilt. On 60 random magnets with small cells, in the DFT code but with smearing, older PAW data and coarser k-meshes, the spin–orbit part in its multicollinear form, which we trust less, differed from the projected form's by a median of 21%, and had the other sign for 6. In the projected form, second variation came within 10% of self-consistent runs for 56 of the 58 of those that had both."}, "notes": ["These values belong to the calculated collinear order, which may well not be the real one, and another order would have others.", "The anisotropy field is 2K/M, the magnetic hardness is √(K/μ₀M²), and the bound on the energy product is for a coercivity as large as that field.", "The anisotropy is for 0 K, and includes the dipolar energy. We haven't tested the orbital moments against measurements.", "An element's sites are numbered as they come in the structure.", "The remaining notes are on the crystal's structure and ground state.", "r²SCAN puts the magnetic metals Cr, Fe and Co too low in energy beside many of their compounds, so one that has been made can seem unstable, most of all where that element is among its competing phases.", "r²SCAN can give a metal moments that are too large, or that the real one lacks, and can choose the wrong order."], "caution": "The crystal's structure or ground state is in some doubt; see the notes after the results.", "structure": {"cell": {"a": 9.84, "b": 2.647, "c": 6.407, "beta": 103.81}, "sites": [["Fe", "2a", 0, 0, 0], ["Zn", "2a", 0.0589, 0, 0.6326], ["Zn", "2a", 0.3363, 0, 0.6748], ["Zn", "2a", 0.3967, 0, 0.2786], ["Zn", "2a", 0.6668, 0, 0.3383], ["Zn", "2a", 0.7267, 0, 0.9596]], "relaxed_in": "r²SCAN", "starting_structure": "a calculated one from the Alexandria database"}, "values": {"anisotropy_constant_MJ_per_m3": 0.19, "anisotropy_energy_meV_per_magnetic_atom": 0.096, "easy_axis": "b", "hard_axis": "[1 0 0.84]", "direction_is_clear_of_the_k_point_error": true, "anisotropy_field_T": 1.4, "magnetic_hardness_parameter": 1.47, "bound_on_the_energy_product_kJ_per_m3": 22, "spin_magnetisation_T": 0.33, "orbital_moments_μB": {"spins along b": {"Fe": 0.069}, "spins along [−0.23 0 1]": {"Fe": 0.057}}}, "ground_state": {"method": "r²SCAN", "program": "dft", "energy_above_hull_meV_per_atom": 31, "magnetic_order": "ferromagnetic", "kind_of_order_is_decided_in_this_method": false}, "notes_on_the_results": {"notes": ["Spin–orbit coupling is added to the collinear state by second variation. In r²SCAN the spin moments within atomic spheres are Fe 2.60, Zn3 −0.03, Zn5 −0.05 μB.", "The easiest direction is b. Spins along [−0.23 0 1] cost 0.096 meV per magnetic atom more, and along [1 0 0.84], the hardest, 0.136. The barrier between the first two is K = 0.190 MJ/m³, to within about 0.042 from the k-points and how they are summed.", "In meV per magnetic atom, the energy along [−0.23 0 1] less that along b is made of +0.050 from spin–orbit coupling in second variation with smearing, −0.009 from removing the smearing and +0.056 from the dipolar fields between the atoms (without a sample's shape). Half the change in each element's spin–orbit energy is Fe +0.079, Zn −0.025. That splits what two elements cause together equally between them, and would add up to the first part if second order were exact.", "Orbital moments are means over a site's atoms, projected on orthogonalised (Löwdin) atomic orbitals, in second variation, and positive where parallel to the atom's spin.", "The dipolar part is summed over the spin density of the run without spin–orbit coupling. It leaves out each atom's field on itself, taking an atom to be all the points that lie nearest to it. With touching spheres as the atoms, it would be +0.055 meV per magnetic atom, in place of +0.056.", "In its projected form, r²SCAN sees the spin density only along the direction that is being tested, so a tilt of the spins away from that direction has no exchange field.", "The finest k-mesh has 3,840 points. The directions' energies are summed on it by tetrahedra, which have no smearing but converge more slowly with the k-mesh. The density, the spin and orbital moments and the elements' shares have a Gaussian smearing of 0.1 eV. The PAW data and the cutoff, of 561 eV, are the defaults of the DFT code.", "The remaining notes are on the crystal's structure and ground state.", "Another structure of this formula, one from Alexandria in space group Cmmm, lies 16 meV per atom below the crystal.", "The magnetic order is undecided, since the lowest states are too close to rank with confidence."]}, "run_times": {"this_property": ["r²SCAN single point (6 atoms, 480 k-points, spin-polarised): 63 s on 4 vCPUs (Intel Xeon).", "NumPy and SciPy, dipolar sum over the spin density: 4 s on 4 vCPUs (Intel Xeon).", "r²SCAN single point with force-theorem magnetic anisotropy, continued from the converged state (6 atoms, 480 k-points, 3,840-point k-mesh for the non-self-consistent bands, spin-polarised): 7.8 min on 4 vCPUs (Intel Xeon).", "Together these used 35 vCPU-minutes."]}}